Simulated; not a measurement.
{"material": "amorphous SiO₂/largely crystalline HfO₂ with an oxide layer of 50% Al and 50% Tc", "family": "dipole layers between amorphous silica and largely crystalline hafnia", "design": {"dopant": "Tc", "codopant": "Al", "share": 50}, "added_cations_1e14_per_cm2": {"Al": 3.63, "Tc": 3.63}, "method": "Learned potentials made this structure. NEP89 quenched the two films, and PET-MAD relaxed them, and then, with every mass set to 25 u, melted the middle of the stack at 5000 K, held it at 3200 K for 4.5 ps, cooled it to 1400 K in 9 ps and then to 100 K, and relaxed it. r²SCAN at 500 eV (PAW, Γ point, dipole correction) then relaxed it for up to 12 steps, towards 0.12 eV/Å. Atoms tagged 0 stayed where the potentials put them, and those tagged 2 moved as one body. The undoped stacks' and crystalline oxides' values were calculated beforehand in the DFT code, with the same PAW files. A threshold shift is the vacuum step of a blank, which is the same stack with a layer of HfO₂, less this stack's. In trials with Tc alone, no chain of bonds joined the silica to the hafnia in 8 of 11 cells. The shift of such a cell is that of two separate faces with the oxide between them, and not of a bonded gate stack.", "check_against_measurements": "This method missed its check: for six elements, differences between mean shifts were 0.32 V off, where 0.25 was allowed and predicting no change gives 0.44. That supports a large change's direction, and not its size. The other quantities are unchecked. Measured with Al alone, in other stacks: +40 mV for each 10¹⁴/cm² (Suarez-Segovia et al., IEEE Electron Device Letters), and +0.12 V for 0.56 nm of its oxide (Zheng et al., IEEE Transactions on Electron Devices, 2022). No measured shift was compared for Tc.", "limits": "There is no silicon channel, gate metal or fixed charge, and the layer was put at the interface by hand. The potentials have no explicit long-range electrostatics. PET-MAD's energies favour large dipoles more than r²SCAN's do, so it probably exaggerates differences between layers. The slab's free faces can set its gap. The melt's height is fixed by an assumed volume for each oxide, which the added thickness mostly repeats.", "note": "This is one small glass. Its step scatters from glass to glass by 0.6 to 1.2 V, depending on the layer, so only the mean of many is a prediction. A state's shares are as the DFT code divides it among the atoms, and another division would give other shares.", "zero_of_the_shifts": "The blank only adds HfO₂ to HfO₂, which should shift nothing, yet its vacuum step lies 0.26 ± 0.05 V from that of the stack with no layer, for an unknown cause. So the zero of these shifts is unsure by about that much, and those from the blank were mostly more negative than the measured ones.", "r2SCAN": {"vacuum_step_hafnia_less_silica_eV": -0.671, "slab_gap_eV": 0.856, "highest_filled_state_shares": {"O": 0.96, "Si": 0.0, "Hf": 0.04, "Al": 0.0, "Tc": 0.0}, "lowest_empty_state_shares": {"O": 0.48, "Si": 0.01, "Hf": 0.01, "Al": 0.0, "Tc": 0.5}, "threshold_shift_V": -0.955, "largest_force_left_eV_per_angstrom": 0.304, "dopants": {"Al": {"effective_coordination_number": 4.09, "oxygen_bond_angstrom": 1.794, "share_of_its_oxygens_on_Si": 0.21, "share_of_its_oxygens_on_Hf": 0.64}, "Tc": {"effective_coordination_number": 3.88, "oxygen_bond_angstrom": 1.72, "share_of_its_oxygens_on_Si": 0.12, "share_of_its_oxygens_on_Hf": 0.44}}, "Si_O_Si_bridges": 45, "oxygens_on_one_Si": 6, "O_O_bonds": 0}, "structure_from_the_learned_potentials": {"cell_angstrom": [10.5, 10.5, 31.0], "elements": "O O O Si O Si Si Si O O O O O O Si O Si Si O O O O O O Si O Si O O Si Si Si O Si O O O Si Si O O O O O O O O Si O O O Si O Si O O O O O O Si O Si O Si O Si O Si O Si O O O O O O O Hf O O O O O O Hf Hf Hf O Hf O Hf O O Hf O O O O O O O O O O Hf O O Hf O O O O Hf O Hf Hf O O O O Hf O Hf O O Hf O O O Hf Hf O O Hf Hf Hf Hf O Hf Hf O O Hf O O Al O O O O O Tc O O O O O O O Al O O Al O Tc O Al O O Tc Tc", "tags": "1010001111111110011110001100010101011111001110111010111000000010011100001121121121221222111112221212112112221122111122222121122111112122222122211111111111111111111111111111", "positions_angstrom": [[5.931, 7.654, 11.672], [4.009, 0.845, 5.97], [1.526, 2.201, 12.548], [4.506, 9.771, 6.085], [3.148, 3.468, 6.437], [2.521, 4.906, 7.034], [3.281, 4.759, 9.958], [9.127, 2.959, 9.479], [5.367, 10.225, 12.525], [0.255, 4.498, 12.337], [9.354, 2.333, 12.644], [10.272, 8.898, 12.811], [1.996, 5.427, 10.651], [8.657, 6.866, 12.63], [5.32, 1.363, 12.428], [4.399, 2.02, 8.33], [7.486, 9.611, 6.276], [3.848, 1.727, 9.855], [4.247, 1.994, 13.41], [3.02, 0.286, 10.094], [7.804, 9.364, 12.103], [7.993, 0.663, 6.135], [10.472, 0.589, 6.52], [8.596, 8.468, 5.862], [6.274, 9.265, 11.595], [4.589, 5.538, 10.597], [9.773, 7.464, 6.418], [3.448, 8.718, 5.374], [9.188, 4.302, 8.547], [1.286, 8.388, 13.037], [3.411, 1.947, 7.033], [8.119, 5.733, 13.64], [0.634, 7.739, 5.528], [0.223, 2.893, 11.961], [2.069, 1.305, 7.691], [2.279, 9.396, 12.257], [1.413, 6.842, 12.72], [9.016, 8.312, 11.985], [1.654, 5.33, 12.242], [7.92, 3.077, 10.56], [2.666, 6.396, 6.326], [0.243, 10.16, 8.915], [9.365, 8.226, 10.402], [3.11, 3.156, 10.186], [2.808, 4.594, 13.077], [9.349, 5.873, 6.345], [6.058, 9.757, 10.053], [2.638, 9.289, 10.671], [1.435, 8.381, 10.039], [8.902, 1.745, 8.413], [5.081, 1.719, 10.867], [9.834, 4.478, 7.059], [3.793, 8.197, 10.507], [7.921, 2.936, 12.189], [10.499, 2.738, 10.336], [1.863, 9.152, 7.214], [10.144, 7.732, 7.995], [6.03, 9.548, 5.504], [9.42, 3.087, 6.254], [0.948, 4.583, 7.208], [9.185, 1.55, 6.813], [3.348, 5.159, 8.391], [4.971, 7.1, 10.464], [7.209, 9.273, 7.839], [2.166, 7.961, 6.1], [6.798, 1.938, 12.722], [0.007, 8.598, 9.32], [7.72, 4.403, 12.854], [1.078, 0.036, 7.575], [4.611, 9.432, 7.683], [5.838, 8.989, 8.637], [5.655, 7.423, 9.026], [2.576, 3.092, 17.825], [2.668, 0.978, 21.492], [1.5, 4.337, 25.574], [5.215, 2.368, 16.837], [4.207, 2.91, 20.374], [3.939, 0.828, 25.624], [6.334, 2.695, 21.406], [7.72, 3.868, 17.456], [1.535, 2.591, 23.617], [0.737, 0.932, 16.916], [1.499, 0.837, 25.57], [6.751, 7.832, 25.575], [0.149, 0.841, 21.872], [5.376, 4.331, 24.101], [0.128, 4.334, 24.098], [8.044, 6.08, 25.198], [8.024, 1.448, 21.379], [9.697, 2.661, 21.056], [9.495, 1.348, 19.338], [10.124, 6.034, 21.179], [0.814, 9.398, 19.474], [3.941, 4.33, 25.625], [5.376, 0.83, 24.102], [9.189, 0.833, 25.626], [3.16, 5.332, 19.137], [1.537, 9.582, 23.616], [3.367, 7.816, 17.902], [9.192, 4.332, 25.624], [0.218, 7.917, 21.958], [6.173, 6.56, 19.482], [9.508, 2.585, 23.808], [3.244, 0.713, 18.922], [0.775, 6.09, 17.361], [8.043, 9.58, 25.2], [9.513, 9.585, 23.811], [4.26, 2.58, 23.811], [1.244, 9.598, 21.539], [7.88, 4.116, 21.284], [6.786, 6.083, 23.615], [9.511, 6.083, 23.805], [5.574, 7.664, 21.989], [9.398, 5.305, 16.906], [8.362, 6.929, 20.728], [1.521, 7.71, 18.364], [8.041, 2.582, 25.201], [4.261, 9.579, 23.808], [6.787, 9.577, 23.617], [6.751, 4.334, 25.571], [1.501, 7.831, 25.568], [4.569, 6.268, 18.2], [1.537, 6.079, 23.612], [4.924, 9.443, 21.39], [9.97, 4.503, 19.637], [4.261, 6.08, 23.808], [0.125, 0.836, 24.101], [5.409, 0.847, 21.932], [5.953, 7.423, 16.849], [0.048, 4.272, 22.034], [7.493, 0.501, 19.678], [1.311, 4.574, 18.775], [9.193, 7.83, 25.621], [7.405, 2.43, 15.296], [0.128, 7.831, 24.096], [5.379, 7.829, 24.101], [2.792, 6.079, 25.197], [2.791, 2.582, 25.199], [3.941, 7.829, 25.625], [6.661, 5.95, 21.47], [2.792, 9.579, 25.199], [6.785, 2.58, 23.618], [6.748, 0.831, 25.571], [10.094, 10.33, 18.254], [0.587, 8.962, 16.919], [5.431, 4.452, 21.953], [2.786, 2.905, 13.532], [9.006, 5.529, 14.984], [1.042, 6.499, 19.887], [0.124, 3.656, 17.111], [8.506, 6.687, 17.87], [1.29, 2.759, 20.025], [2.881, 1.894, 20.07], [6.647, 6.268, 14.242], [7.699, 0.896, 17.446], [3.105, 10.444, 15.91], [4.283, 7.794, 14.657], [6.186, 9.488, 19.888], [0.836, 0.497, 14.432], [6.459, 2.134, 19.411], [3.798, 3.473, 16.577], [6.69, 9.051, 14.786], [3.066, 9.001, 20.989], [1.347, 2.544, 16.619], [1.632, 8.47, 14.64], [1.523, 10.026, 15.606], [8.507, 9.236, 18.829], [7.718, 7.59, 19.141], [2.559, 2.924, 15.351], [4.532, 5.013, 16.682], [5.874, 7.634, 15.131], [6.975, 2.404, 16.899]]}, "structure_after_r2SCAN": {"cell_angstrom": [10.5, 10.5, 31.0], "elements": "O O O Si O Si Si Si O O O O O O Si O Si Si O O O O O O Si O Si O O Si Si Si O Si O O O Si Si O O O O O O O O Si O O O Si O Si O O O O O O Si O Si O Si O Si O Si O Si O O O O O O O Hf O O O O O O Hf Hf Hf O Hf O Hf O O Hf O O O O O O O O O O Hf O O Hf O O O O Hf O Hf Hf O O O O Hf O Hf O O Hf O O O Hf Hf O O Hf Hf Hf Hf O Hf Hf O O Hf O O Al O O O O O Tc O O O O O O O Al O O Al O Tc O Al O O Tc Tc", "tags": "1010001111111110011110001100010101011111001110111010111000000010011100001121121121221222111112221212112112221122111122222121122111112122222122211111111111111111111111111111", "positions_angstrom": [[5.97, 7.721, 11.652], [4.009, 0.845, 5.97], [1.433, 2.213, 12.604], [4.506, 9.771, 6.085], [3.148, 3.468, 6.437], [2.521, 4.906, 7.034], [3.284, 4.789, 9.964], [9.096, 2.968, 9.486], [5.42, 10.296, 12.51], [0.248, 4.553, 12.32], [9.282, 2.445, 12.682], [10.286, 8.91, 12.84], [2.015, 5.486, 10.665], [8.603, 6.954, 12.723], [5.275, 1.43, 12.446], [4.399, 2.02, 8.33], [7.486, 9.611, 6.276], [3.832, 1.757, 9.851], [4.159, 1.99, 13.43], [3.023, 0.306, 10.078], [7.846, 9.434, 12.03], [7.993, 0.663, 6.135], [10.472, 0.589, 6.52], [8.596, 8.468, 5.862], [6.305, 9.339, 11.558], [4.596, 5.564, 10.61], [9.773, 7.464, 6.418], [3.448, 8.718, 5.374], [9.188, 4.302, 8.547], [1.31, 8.429, 13.038], [3.411, 1.947, 7.033], [8.002, 5.832, 13.718], [0.634, 7.739, 5.528], [0.165, 2.94, 11.985], [2.069, 1.305, 7.691], [2.268, 9.434, 12.224], [1.456, 6.873, 12.788], [9.028, 8.34, 12.002], [1.657, 5.365, 12.25], [7.887, 3.145, 10.568], [2.666, 6.396, 6.326], [0.243, 10.16, 8.915], [9.424, 8.187, 10.435], [3.085, 3.186, 10.177], [2.791, 4.594, 13.071], [9.349, 5.873, 6.345], [6.043, 9.805, 10.024], [2.648, 9.308, 10.647], [1.471, 8.383, 9.997], [8.902, 1.745, 8.413], [5.047, 1.772, 10.882], [9.834, 4.478, 7.059], [3.812, 8.221, 10.534], [7.859, 3.048, 12.205], [10.452, 2.746, 10.365], [1.863, 9.152, 7.214], [10.144, 7.732, 7.995], [6.03, 9.548, 5.504], [9.42, 3.087, 6.254], [0.948, 4.583, 7.208], [9.185, 1.55, 6.813], [3.348, 5.159, 8.391], [4.989, 7.124, 10.477], [7.209, 9.273, 7.839], [2.166, 7.961, 6.1], [6.719, 2.076, 12.751], [0.022, 8.593, 9.319], [7.67, 4.517, 12.873], [1.078, 0.036, 7.575], [4.611, 9.432, 7.683], [5.838, 8.989, 8.637], [5.655, 7.423, 9.026], [2.267, 3.338, 17.847], [2.107, 1.032, 21.312], [0.866, 4.396, 25.411], [4.902, 2.488, 16.746], [3.681, 2.973, 20.223], [3.304, 0.887, 25.461], [5.756, 2.761, 21.248], [7.359, 3.961, 17.559], [0.901, 2.649, 23.454], [0.38, 1.171, 16.878], [0.864, 0.896, 25.407], [6.117, 7.89, 25.412], [-0.416, 0.875, 21.76], [4.742, 4.39, 23.938], [-0.506, 4.392, 23.935], [7.41, 6.139, 25.035], [7.444, 1.46, 21.318], [9.147, 2.585, 21.101], [9.033, 1.46, 19.314], [9.548, 6.157, 21.021], [0.294, 9.55, 19.394], [3.307, 4.389, 25.462], [4.742, 0.888, 23.938], [8.555, 0.892, 25.463], [2.624, 5.942, 18.772], [0.903, 9.64, 23.453], [3.041, 8.232, 17.677], [8.558, 4.391, 25.461], [-0.406, 8.06, 21.804], [5.568, 6.689, 19.364], [8.874, 2.644, 23.645], [2.592, 0.848, 18.742], [0.27, 6.538, 17.519], [7.408, 9.639, 25.037], [8.878, 9.644, 23.648], [3.625, 2.639, 23.648], [0.711, 9.657, 21.407], [7.264, 4.149, 21.072], [6.152, 6.141, 23.452], [8.876, 6.141, 23.642], [4.928, 7.714, 21.832], [8.96, 5.623, 17.16], [7.743, 7.066, 20.664], [1.388, 7.863, 18.607], [7.407, 2.641, 25.038], [3.627, 9.638, 23.645], [6.153, 9.635, 23.454], [6.117, 4.393, 25.408], [0.866, 7.89, 25.405], [4.214, 6.628, 17.87], [0.903, 6.138, 23.449], [4.376, 9.464, 21.162], [9.396, 5.023, 19.258], [3.627, 6.138, 23.645], [-0.509, 0.894, 23.938], [4.812, 0.853, 21.719], [5.513, 7.812, 16.597], [-0.623, 4.346, 21.826], [7.057, 0.558, 19.576], [0.904, 4.85, 18.721], [8.558, 7.889, 25.458], [7.172, 2.681, 15.292], [-0.506, 7.89, 23.933], [4.745, 7.888, 23.938], [2.158, 6.138, 25.034], [2.157, 2.64, 25.036], [3.307, 7.888, 25.462], [6.056, 6.01, 21.301], [2.158, 9.637, 25.036], [6.15, 2.639, 23.455], [6.114, 0.889, 25.408], [9.666, 10.51, 18.11], [0.358, 9.16, 16.899], [4.829, 4.503, 21.798], [2.701, 2.919, 13.567], [8.74, 5.647, 15.127], [0.726, 6.533, 20.073], [-0.094, 4.001, 17.05], [7.772, 6.975, 17.787], [0.761, 2.976, 19.926], [2.308, 2.015, 19.924], [6.47, 6.391, 14.212], [7.414, 1.018, 17.352], [2.781, 10.781, 15.983], [4.361, 8.269, 14.138], [5.846, 9.379, 19.783], [0.482, 0.488, 14.489], [5.956, 2.125, 19.252], [3.51, 3.624, 16.582], [6.9, 9.156, 14.67], [2.508, 8.971, 20.635], [1.03, 2.769, 16.6], [1.687, 8.635, 14.638], [1.298, 10.098, 15.639], [8.103, 9.406, 18.713], [7.092, 7.88, 19.149], [2.316, 3.033, 15.356], [4.247, 5.161, 16.58], [5.806, 7.911, 14.894], [6.662, 2.547, 16.863]]}, "run_times": ["melt and quench of 2 cells with the learned potential PET-MAD, 64 runs (172 atoms): 3,551 to 6,414 s each on 4 vCPUs (AMD EPYC, Intel Xeon).", "r²SCAN relaxation, 128 runs (172 atoms): 168 to 1,793 s each on 16 vCPUs (AMD EPYC, Intel Xeon).", "HSE06 single point, 2 runs (172 atoms): 1,101 to 1,253 s each on 16 vCPUs (AMD EPYC, Intel Xeon)."]}